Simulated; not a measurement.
{"what": "Decomposition of BH2OC(CF3)(CHC(CF3)(O)) in the gas", "formula": "BC5H3O2F6", "about": "The first step by which one uncharged molecule falls into two, in the gas, which competes with atomic layer deposition. Routes of several steps, chains of radicals, reactions between molecules and those on surfaces weren't searched, and any of them can be far faster. The molecule is a precursor, a co-reactant or a possible by-product of a cycle that deposits a conductor, and may never have been made. Formulas show which atoms are joined, and no multiple bonds.", "method": {"program": "The DFT code, in Gaussian basis sets, with all electrons and scalar relativity (X2C), but for the values that are marked as in plane waves.", "search": "The learned potential OrbMol-v2 searched each species' shapes, conformers and spins. It also ranked the breaking of every bond outside a ring, and the usual eliminations, in which an atom or group moves through a ring of up to six to another that then leaves. It sought the saddles of up to six with low products. DFT followed the loss of each ligand from a metal, and what the potential found likeliest of the rest. Retro-ene steps, those that break two bonds of a ring, and most within one alkyl group weren't searched.", "structures": "The lowest few forms of each low spin, and the saddles, were relaxed in PBE0-D3(BJ), which also gave the harmonic vibrations. That used x2c-TZVPPall on C and H, and the energies' basis on other atoms.", "energies": "Single points on those structures, each with a search for lower electronic states, in x2c-TZVPPall (quadruple zeta from K on) with added diffuse functions, and with no counterpoise correction. Open shells are unrestricted, and so is a singlet where that lowers it. Each species has the spin that is lowest in ωB97M-V, which is the main method, and a saddle has the molecule's. ωB97M(2) is a double hybrid, which can fail badly for a partly filled d shell.", "CCSD(T)": "On restricted Hartree–Fock orbitals, in x2c-TZVPPall, plus MP2's change on going to x2c-QZVPPall with added diffuse functions. Hf to Hg instead have cc-pwCVTZ-PP and cc-pwCVQZ-PP, with core potentials. The valence is correlated, with any shells just under it. It isn't extrapolated to a complete basis.", "plane_waves": "Four functionals that are used on metals' surfaces are shown for comparison, and enter no rate. They are PAW single points on the same structures and spins, with 10 Å or more between periodic images, and cutoffs centred on 510 or 570 eV. RPBE has no dispersion, and optB88-vdW is close kin to rev-vdW-DF2, so their agreement shows little.", "thermal_terms": "An ideal gas of rigid rotors with unscaled harmonic vibrations, in one conformer. The entropy of modes under about 100 cm⁻¹ is damped by Grimme's formula. All the methods share these terms, and the spin–orbit shift.", "charges_and_bond_orders": "Intrinsic charges come from the DFT code's own form of intrinsic atomic orbitals, and bond orders are Wiberg–Mayer indices in similar orbitals.", "rates": "A channel with a saddle has transition-state theory's rate, with no tunnelling. One without is a rough ceiling, as no path was calculated: the equilibrium constant, times the rate at which its products would rejoin at every collision of hard spheres 5 Å across. That ceiling and kT/h cap every channel. A barrier to rejoining, a change of spin or the need to line up can make the real rate lower by powers of ten. Each is then slowed to 100 Pa of N2 by Lindemann and Hinshelwood's formula, with strong collisions and harmonic states. They're forward rates alone, and an error of 10 kJ/mol changes one 8-fold at 300 °C. The shared entropies' error can be tenfold too, and isn't in the spread."}, "check_against_measurements": "On 36 measured main-group bond enthalpies (nearly all to H, halogens or alkyls, and none of them to Ga or In), ωB97M-V is off by a mean of 10 kJ/mol (3.1%), and passes the marks that were set beforehand. Those had too few cases like this molecule's fastest channel to check it. Against 5 measured rates of silanes' and aluminium alkyls' eliminations at high pressure, the rates were off by a mean factor of 18.1 in ωB97M-V, 19.8 in PBE0-D3(BJ) and 86.0 in r²SCAN-D4. As free-energy barriers, in ωB97M-V, 8 differences between them of over 0.2 eV (0.68 on average) were 29% off, and 100% had the right sign. So ωB97M-V missed our pass mark (tenfold, with differences under 50% off and 85% right in sign). No transition metal's rate was checked, nor the slowing at low pressure.", "searched": {"starts_of_the_molecule": 44, "channels_ranked_by_the_learned_potential": 15, "saddles_sought": 2, "saddles_that_it_found": 1}, "doubts": ["A molecule with a ring or a multiple bond often falls apart fastest by a shift of hydrogen, a retro-ene step or its ring's opening, which the total lacks."], "channels": [{"reaction": "BH2OC(CF3)(CHC(CF3)(O)) → BHOC(CF3)(CHC(CF3)(O)) + H", "how": "a covalent bond breaks", "products_less_the_molecule": {"enthalpy_at_298_K_kJ_per_mol": {"ωB97M-V": 184.5, "PBE0-D3(BJ)": 172.7, "r²SCAN-D4": 178.6, "ωB97M(2)": 192.2, "CCSD(T)": 184.8}, "agreement": "They agree on its sign, and span 19 kJ/mol, or 11% of ωB97M-V's.", "the_same_in_plane_waves": {"rev-vdW-DF2": 196.5, "r²SCAN+rVV10": 178.1, "optB88-vdW": 194.1, "RPBE": 179.7}, "PBE0-D3(BJ)_entropy_at_298_K_and_1_bar_J_per_mol_K": 105}, "ceiling_on_the_forward_rate_at_300_°C": {"log10_per_s_in_100_Pa_of_N2": {"ωB97M-V": -0.6, "PBE0-D3(BJ)": 0.4, "r²SCAN-D4": -0.1, "ωB97M(2)": -1.3, "CCSD(T)": -0.7}, "in_ωB97M-V": {"at_high_pressure": {"log10_per_s": -0.6, "Arrhenius_energy_kJ_per_mol": 186, "log10_of_the_prefactor_per_s": 16.3}, "log10_of_the_share_of_10_Pa_of_this_reactant_that_this_step_alone_would_split_at_equilibrium": -3.6}}}, {"reaction": "BH2OC(CF3)(CHC(CF3)(O)) → BOC(CF3)(CHC(CF3)(O)) + H2", "how": "an elimination", "products_less_the_molecule": {"enthalpy_at_298_K_kJ_per_mol": {"ωB97M-V": 222.2, "PBE0-D3(BJ)": 201.7, "r²SCAN-D4": 189.5, "ωB97M(2)": 224.1, "CCSD(T)": 212.5}, "agreement": "They agree on its sign, and span 35 kJ/mol, or 16% of ωB97M-V's.", "the_same_in_plane_waves": {"rev-vdW-DF2": 203.2, "r²SCAN+rVV10": 188.7, "optB88-vdW": 201.0, "RPBE": 191.0}, "PBE0-D3(BJ)_entropy_at_298_K_and_1_bar_J_per_mol_K": 123}, "spin": "Reaching the products' lowest spins needs a change of spin, whose crossing wasn't calculated.", "saddle": "In 48 tries the learned potential found no saddle that joins these, which doesn't show that there is none. It has no rate."}], "these_channels_together": {"conditions": "10 Pa of the vapour in 100 Pa of N2. In ωB97M-V at 300 °C the fastest is BH2OC(CF3)(CHC(CF3)(O)) → BHOC(CF3)(CHC(CF3)(O)) + H, which has only a ceiling. It's for single molecules, with no oligomer counted.", "fastest_of_them_at_300_°C": "the same in every method", "log10_of_the_ceiling_on_the_forward_rate_per_s": {"100 °C": {"ωB97M-V": -9.7, "PBE0-D3(BJ)": -8.0, "r²SCAN-D4": -8.9, "ωB97M(2)": -10.7, "CCSD(T)": -9.7}, "200 °C": {"ωB97M-V": -4.2, "PBE0-D3(BJ)": -2.9, "r²SCAN-D4": -3.6, "ωB97M(2)": -5.1, "CCSD(T)": -4.3}, "300 °C": {"ωB97M-V": -0.6, "PBE0-D3(BJ)": 0.4, "r²SCAN-D4": -0.1, "ωB97M(2)": -1.3, "CCSD(T)": -0.7}, "400 °C": {"ωB97M-V": 1.9, "PBE0-D3(BJ)": 2.8, "r²SCAN-D4": 2.3, "ωB97M(2)": 1.3, "CCSD(T)": 1.8}}, "spread_across_methods_in_powers_of_ten": {"100 °C": 2.7, "200 °C": 2.1, "300 °C": 1.8, "400 °C": 1.5}, "°C_at_which_the_ceiling_on_the_forward_rate_reaches_0.01_per_s": {"ωB97M-V": 255, "PBE0-D3(BJ)": 225, "r²SCAN-D4": 240, "ωB97M(2)": 280, "CCSD(T)": 260}, "°C_at_which_BH2OC(CF3)(CHC(CF3)(O)) → BHOC(CF3)(CHC(CF3)(O)) + H_alone_would_split_1%_of_10_Pa_of_its_reactant_at_equilibrium": {"ωB97M-V": 430, "PBE0-D3(BJ)": 385, "r²SCAN-D4": 410, "ωB97M(2)": 460, "CCSD(T)": 430}}, "species": [{"species": "BH2OC(CF3)(CHC(CF3)(O))", "spin_in_ωB97M-V": "singlet", "in_PBE0-D3(BJ)": {"bond_lengths_Å": {"B–H": [1.19, 1.21], "B–O": [1.54], "C–O": [1.26], "C–C": [1.39, 1.53], "C–H": [1.08], "C–F": [1.33]}, "further_contact_that_closes_a_ring_Å": {"B–O": 1.54}, "dipole_moment_D": 2.4, "highest_filled_level_eV": -8.14, "orbital_gap_eV": 4.54, "zero_point_energy_kJ_per_mol": 240.4, "entropy_at_298_K_J_per_mol_K": 459, "atoms_Å": "B 0.000 0.000 0.000; H 0.594 0.227 -1.008; H 0.487 -0.765 0.796; O -0.253 1.328 0.740; C -1.222 1.376 1.544; C -2.247 0.441 1.596; H -3.057 0.525 2.299; C -2.315 -0.406 0.499; O -1.399 -0.541 -0.356; C -3.596 -1.177 0.175; F -4.456 -1.123 1.190; F -4.179 -0.649 -0.898; F -3.320 -2.450 -0.075; C -1.260 2.636 2.411; F -1.516 3.697 1.651; F -2.207 2.548 3.343; F -0.093 2.818 3.014"}}, {"species": "BHOC(CF3)(CHC(CF3)(O))", "spin_in_ωB97M-V": "doublet", "in_PBE0-D3(BJ)": {"bond_lengths_Å": {"B–H": [1.18], "B–O": [1.37], "C–O": [1.36], "C–C": [1.37, 1.49], "C–H": [1.08], "C–F": [1.33, 1.34]}, "further_contact_that_closes_a_ring_Å": {"B–O": 1.37}, "atoms_Å": "B 0.000 0.000 0.000; H 0.968 -0.314 0.604; O -0.267 1.326 -0.210; C -1.381 1.677 -0.904; C -2.238 0.726 -1.397; H -3.121 1.012 -1.948; C -1.950 -0.598 -1.174; O -0.841 -0.967 -0.482; C -2.772 -1.752 -1.639; F -3.198 -2.498 -0.612; F -2.075 -2.561 -2.445; F -3.844 -1.325 -2.310; C -1.546 3.152 -1.056; F -2.655 3.431 -1.745; F -1.633 3.763 0.132; F -0.509 3.700 -1.701"}}, {"species": "H", "spin_in_ωB97M-V": "doublet"}, {"species": "BOC(CF3)(CHC(CF3)(O))", "spin_in_ωB97M-V": "triplet", "in_PBE0-D3(BJ)": {"bond_lengths_Å": {"B–O": [1.36], "C–O": [1.37], "C–C": [1.37, 1.49], "C–H": [1.08], "C–F": [1.33, 1.34]}, "further_contact_that_closes_a_ring_Å": {"B–O": 1.36}, "atoms_Å": "B 0.000 0.000 0.000; O -1.314 0.346 -0.003; C -2.247 -0.640 -0.162; C -1.865 -1.950 -0.314; H -2.606 -2.725 -0.439; C -0.528 -2.261 -0.305; O 0.416 -1.285 -0.147; C 0.050 -3.628 -0.456; F 0.855 -3.706 -1.521; F -0.921 -4.532 -0.606; F 0.777 -3.975 0.611; C -3.652 -0.138 -0.149; F -3.866 0.746 -1.129; F -4.510 -1.147 -0.307; F -3.943 0.476 1.003"}}, {"species": "H2", "spin_in_ωB97M-V": "singlet", "in_PBE0-D3(BJ)": {"bond_lengths_Å": {"H–H": [0.74]}, "atoms_Å": "H 0.000 0.000 0.000; H -0.017 0.678 -0.309"}}], "relaxed_again_in_plane_waves": {"method": "From the same search, relaxed in rev-vdW-DF2 with the spin held, and with vibrations by finite differences. Its entropy is harmonic, at 1 bar, with softer modes raised to 50 cm⁻¹.", "species": [{"species": "BH2OC(CF3)(CHC(CF3)(O))", "in_rev-vdW-DF2": {"spin": "singlet", "entropy_at_298_K_J_per_mol_K": 470, "wavenumbers_cm⁻¹_(imaginary_as_negative)": "14 16 80 111 129 174 212 255 259 312 318 363 404 491 496 512 547 552 633 688 712 713 753 778 803 805 899 952 988 1059 1099 1106 1114 1115 1140 1152 1178 1208 1341 1460 1531 1603 2450 2585 3176"}}]}, "run_times": ["search over shapes, conformers and spins, with the learned potential OrbMol-v2, 4 runs (2 to 17 atoms): 13 to 127 s each on 4 vCPUs (AMD EPYC).", "rev-vdW-DF2 relaxations and vibrations in plane waves, in the DFT code (17 atoms): 1,096 s on 8 vCPUs (AMD EPYC).", "single points in four functionals in plane waves, in the DFT code, 6 runs (1 to 17 atoms): 44 to 254 s each on 8 vCPUs (AMD EPYC).", "PBE0-D3(BJ) relaxations and vibrations, in the DFT code, 3 runs (15 to 17 atoms): 148 to 294 s each on 8 vCPUs (AMD EPYC).", "single points in four functionals, with PBE0's charges and bond orders, in the DFT code, 3 runs (15 to 17 atoms): 91 to 130 s each on 8 vCPUs (AMD EPYC).", "survey of the ways to fall apart, with the learned potential OrbMol-v2 (17 atoms): 53 s on 4 vCPUs (AMD EPYC).", "CCSD(T) in a triple-zeta basis, and MP2 in a quadruple-zeta one, in the DFT code, 3 runs (15 to 17 atoms): 25 to 58 s each on one H200.", "PBE0-D3(BJ) relaxations and vibrations, in the DFT code, 2 runs (1 to 2 atoms): 3 to 4 s each on 4 vCPUs (AMD EPYC).", "single points in four functionals, with PBE0's charges and bond orders, in the DFT code, 2 runs (1 to 2 atoms): 4 to 6 s each on 4 vCPUs (AMD EPYC).", "CCSD(T) in a triple-zeta basis, and MP2 in a quadruple-zeta one, in the DFT code, 2 runs (1 to 2 atoms): 2 to 3 s each on 4 vCPUs (AMD EPYC).", "search for a saddle point, with the learned potential OrbMol-v2, 2 runs (17 atoms): 241 to 263 s each on 4 vCPUs (AMD EPYC)."]}